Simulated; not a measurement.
{"formula": "TlLaP2S6", "space_group": "P2_1/c", "property": "orbital make-up of the electronic states", "method": {"name": "r²SCAN+rVV10, with Löwdin's projections of the states", "program": "our DFT code", "known_error": "In our tests on 61 crystals, our DFT code and VASP agreed within 0.05 eV on a centre and 1 point on a share nine times in ten, but another choice of orbitals often changes a share by 10 to 60% of itself, and typically moves a centre by 0.1 eV, or by 0.3 for an early metal's d and 0.7 for a metal's p."}, "notes": ["Our DFT code projects the states on free atoms' orbitals, made orthogonal by Löwdin's method, and our own script averages over energy, so counts and shares are approximate.", "A shell's centre is the mean energy of the middle 80% of its filled states, over all its element's atoms, and its marks are the means around their 10% and 90% points. Its count includes its share of the bonds, so a formally empty shell has one too.", "Energies are from the valence-band top, and states are counted down to −12 eV, or −17 for Tl 6s, Tl 6p, La 5d, P 3p and S 3p. A shell may have gaps between its marks, so its centre is a mean and needn't be a level. Weight in a distant band can pull a mark far out, and the centre too.", "The shares of the highest filled and the lowest empty state are means over any states that are degenerate with them. Those within 0.3 eV can differ, since a flatter band nearby can outweigh that state.", "The rest of the states lies in shells that aren't named, such as most elements' outer s, or in no orbital, as between the atoms. Most metals' empty p shells aren't projected on, so their neighbours' counts and shares take in part of that weight.", "The d shell of La is wide enough to take in part of the neighbours' states, so its weight in the filled states can be too high.", "The f shell of La is empty in the free atom, so its count is mixed in from other states, and its weight in the filled states depends much on the projection.", "r²SCAN puts the empty f levels of La too low, so their share of the lowest empty states can be too high.", "These states are calculated without spin–orbit coupling, which would split Tl 6p.", "The remaining notes are on the crystal's structure and ground state.", "The gap in r²SCAN+rVV10 is typically 20 to 30% too narrow, by our tests."], "values": {"filled_shells": {"Tl 6s": {"electrons_per_atom": 2.0, "centre_eV": -3.39, "lower_mark_eV": -5.4, "upper_mark_eV": -0.3}, "Tl 6p": {"electrons_per_atom": 0.9, "centre_eV": null, "lower_mark_eV": null, "upper_mark_eV": -1.0}, "La 5d": {"electrons_per_atom": 1.7, "centre_eV": null, "lower_mark_eV": null, "upper_mark_eV": -0.9}, "La 4f": {"electrons_per_atom": 0.2, "centre_eV": -1.41, "lower_mark_eV": -3.9, "upper_mark_eV": -0.4}, "P 3p": {"electrons_per_atom": 2.9, "centre_eV": null, "lower_mark_eV": null, "upper_mark_eV": -2.8}, "S 3p": {"electrons_per_atom": 4.5, "centre_eV": -2.32, "lower_mark_eV": -5.9, "upper_mark_eV": -0.6}}, "shares_within_0.3_eV_of_the_valence_band_top_percent": {"S 3p": 73, "Tl 6s": 16, "P 3p": 2, "La 5d": 2, "La 4f": 1, "Tl 6p": 1, "the rest": 4}, "shares_within_0.3_eV_of_the_conduction_band_bottom_percent": {"La 4f": 56, "La 5d": 13, "S 3p": 10, "P 3p": 6, "Tl 6p": 2, "the rest": 13}, "shares_of_the_highest_filled_state_percent": {"S 3p": 77, "Tl 6s": 13, "P 3p": 3, "La 5d": 1, "La 4f": 1, "the rest": 5}, "shares_of_the_lowest_empty_state_percent": {"La 4f": 29, "La 5d": 20, "S 3p": 16, "P 3p": 10, "Tl 6p": 6, "the rest": 19}}, "structure": {"cell": {"a": 11.961, "b": 7.489, "c": 11.422, "beta": 109.94}, "sites": [["Tl", "4e", 0.1295, 0.0934, 0.3757], ["La", "4e", 0.3501, 0.6069, 0.5966], ["P", "4e", 0.2074, 0.6209, 0.2672], ["P", "4e", 0.3247, 0.1022, 0.7533], ["S", "4e", 0.1124, 0.5263, 0.3677], ["S", "4e", 0.1258, 0.7065, 0.0916], ["S", "4e", 0.2174, 0.2121, 0.1426], ["S", "4e", 0.3266, 0.692, 0.8621], ["S", "4e", 0.4077, 0.1887, 0.9306], ["S", "4e", 0.4426, 0.5132, 0.1823]], "relaxed_in": "r²SCAN+rVV10", "starting_structure": "a calculated one from the Materials Project"}, "ground_state": {"method": "r²SCAN+rVV10", "program": "our DFT code", "energy_above_hull_meV_per_atom": 0, "magnetic_order": "none"}, "notes_on_the_results": {"notes": ["Part of Tl 6p lies far down, among the s bands, which pull its lower mark down to −13.9 eV, and can pull its centre too, which comes out at −4.01 eV, so neither is given as a value.", "Part of La 5d lies far down, among the s bands, which pull its lower mark down to −11.7 eV, and can pull its centre too, which comes out at −3.30 eV, so neither is given as a value.", "Part of P 3p lies far down, among the s bands, which pull its lower mark down to −13.0 eV, and can pull its centre too, which comes out at −7.13 eV, so neither is given as a value."]}, "run_times": {"this_property": ["Our DFT code, r²SCAN+rVV10 single point with density of states (40 atoms, 36 k-points, 240-point k-mesh for the density of states): 2.5 min on 16 vCPUs (AMD EPYC)."]}}